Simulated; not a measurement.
{"formula": "P2Se2O9", "space_group": "Cc", "property": "relaxed structure and formation energy", "method": {"name": "r²SCAN", "program": "dft", "known_error": "On oxides and halides in our tests, it missed measured formation enthalpies by 0.07 eV per atom and volumes by 1% on average. Its competing phases and elements may have used any of our builds. Put on one zero, their energies agreed within 0.13 meV per atom in nine of ten, but about one magnetic run in fifty ended in another state."}, "notes": ["A learned potential took the relaxation's first steps, and DFT finished it. No distortion of lower symmetry was looked for, except any that an order of spins or orbitals brings, so the crystal may be unstable against one.", "The hull is built from a list of measured and predicted phases of these elements, in the same method. Most of those were relaxed by a learned potential and then loosely by DFT, which in a few left the potential's cell as it was.", "A label such as P1 counts that element's sites, in the structure's order.", "Our list of phases has no other structure of this formula, so none was compared.", "The gap in r²SCAN is typically 20 to 30% too narrow, by our tests."], "values": {"formation_energy_eV_per_atom": -1.429, "energy_above_hull_meV_per_atom": 36, "cohesive_energy_eV_per_atom": 4.31, "band_gap_eV": 3.38, "gap_is_direct": false, "least_direct_gap_eV": 3.42, "density_g_per_cm3": 3.89, "volume_Å3_per_atom": 11.94, "magnetic_order": "none", "dimensions_of_bonding": 3, "is_polar": true, "nearest_neighbours_Å": {"P–O": 1.5, "Se–O": 1.78}, "neighbours": {"P1 and P2": "4 O at 1.50 to 1.60 Å", "Se1": "5 O at 1.78 to 2.03 Å", "Se2": "5 O (3 at 1.78 to 1.88 and 2 at 2.15 to 2.28 Å)", "O1 and O3": "1 P at 1.50 to 1.51 Å and 1 Se at 2.15 to 2.28 Å (P–O–Se 114 to 136°)", "O2, O4, O5, O6 and O8": "1 P at 1.54 to 1.60 Å and 1 Se at 1.80 to 2.01 Å (P–O–Se 124 to 144°)", "O7": "1 P at 1.54 Å and 1 Se at 2.03 Å (P–O–Se 126°)", "O9": "2 Se at 1.78 Å (132° apart)"}, "lowest_mixture_of_other_formulas": [{"formula": "P2O5", "space_group": "Pnma", "share_of_atoms": 0.538, "formation_energy_eV_per_atom": -2.118, "structure_is_from": "the Materials Project"}, {"formula": "SeO2", "space_group": "P4_2/mbc", "share_of_atoms": 0.462, "formation_energy_eV_per_atom": -0.705, "structure_is_from": "the Materials Project"}], "energy_above_that_mixture_meV_per_atom": 36}, "structure": {"cell": {"a": 5.175, "b": 13.237, "c": 9.312, "beta": 103.19}, "sites": [["P", "4a", 0, 0.0973, 0], ["P", "4a", 0.066, 0.1876, 0.5842], ["Se", "4a", 0.0278, 0.4627, 0.0449], ["Se", "4a", 0.2495, 0.1985, 0.2936], ["O", "4a", 0.01, 0.204, 0.9454], ["O", "4a", 0.0151, 0.1863, 0.4085], ["O", "4a", 0.0384, 0.2922, 0.6418], ["O", "4a", 0.0669, 0.0952, 0.1736], ["O", "4a", 0.1979, 0.027, 0.947], ["O", "4a", 0.2181, 0.4466, 0.4419], ["O", "4a", 0.3513, 0.1473, 0.6399], ["O", "4a", 0.3644, 0.3861, 0.1244], ["O", "4a", 0.4888, 0.1071, 0.3776]], "relaxed_in": "r²SCAN", "before_relaxation": {"source": "a guess, made by putting other elements into another crystal's structure, and relaxing or resizing it with learned potentials", "space_group": "Cc", "cell": {"a": 5.175, "b": 13.256, "c": 9.353, "beta": 102.82}, "sites": [["P", "4a", 0, 0.1005, 0], ["P", "4a", 0.0638, 0.1849, 0.5829], ["Se", "4a", 0.0193, 0.465, 0.0454], ["Se", "4a", 0.2556, 0.1972, 0.2959], ["O", "4a", 0.016, 0.2081, 0.9487], ["O", "4a", 0.0174, 0.1836, 0.4084], ["O", "4a", 0.0537, 0.2895, 0.6426], ["O", "4a", 0.0723, 0.0963, 0.1725], ["O", "4a", 0.2006, 0.0303, 0.9463], ["O", "4a", 0.2214, 0.4422, 0.4412], ["O", "4a", 0.3455, 0.139, 0.6369], ["O", "4a", 0.3583, 0.3852, 0.1243], ["O", "4a", 0.4898, 0.1041, 0.3768]]}}, "notes_on_the_results": {"notes": ["Through its 4 O, each P shares corners with 4 Se. Through its 5 O, each Se shares corners with 4 P and 1 Se (Se–O–Se 132°).", "The formation energy is relative to black P (measured enthalpies usually start from red P or else from white P, which lies higher), trigonal Se and O₂ molecules.", "No moments survive from a start with parallel spins.", "The band gap is indirect, from the zone-boundary point k = (0, 1, 0) to Γ. The least direct gap lies at the zone-boundary point k = (0, 1, 0). Here k is in the reciprocal axes of the conventional cell."]}, "run_times": {"relaxation_and_ground_state": ["The learned potential PET-MAD, first guess at the structure, which DFT may not use (26 atoms): 15 s on 4 vCPUs (AMD EPYC).", "r²SCAN single point, 2 runs (26 atoms): 20 s (45 k-points, spin-polarised) and 24 s (128 k-points) on 16 vCPUs (AMD EPYC).", "r²SCAN relaxation (26 atoms, 45 k-points, 9 steps): 22 s on 16 vCPUs (AMD EPYC).", "r²SCAN single point with band energies, 2 runs (26 atoms, 45 k-points): 20 s (bands at 25 k-points) and 23 s (bands at 64 k-points) on 16 vCPUs.", "Together these used 30 vCPU-minutes."]}}